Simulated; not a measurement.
{"formula": "Cu2In2Te3S", "space_group": "C2", "property": "point defect", "of": {"defect": "interstitial H"}, "method": {"name": "HSE06 supercell at one k-point, with the atoms held where r²SCAN+rVV10 left them after a search in PBEsol, and corrected for its size", "program": "VASP 6.6.1, with our DFT code for the band gap and the permittivities, and pydefect 0.10.1 for the correction", "known_error": "Hydrogen's levels were 0.09 eV from measured ones on average in eight semiconductors."}, "notes": ["Charges from +1 to −1 were calculated, in a supercell of 48 atoms whose images lie 11.3 Å apart. There, at one mean-value k-point, away from Γ, VASP relaxed twelve defect structures with PBEsol, and then, with r²SCAN+rVV10, the best at each charge that the defect held. A relaxation stops, often at its first step in the second functional, once it is predicted to gain under 4 meV more in the first or 8 meV in the second, and that gain is counted. One that runs out of steps may have up to 50 meV left. The size correction (after Kumagai and Oba) uses a static permittivity of 12.5 to 13.7 by axis, from our DFT code's perturbation theory with r²SCAN. That functional gives this crystal a direct gap of only 0.45 eV, so the permittivity is a rough one, from a coarse k-mesh that avoids the points of high symmetry.", "Only its likeliest places were calculated, so a lower one may have been missed. Only the nearest neighbours are listed, so longer bonds may be left out.", "The remaining notes are on the crystal's structure and ground state.", "r²SCAN+rVV10 puts Cu's and Ag's filled d levels too high, so such a compound's gap is typically 0.6 to 1.1 eV too narrow, and can close.", "With spin–orbit coupling a gap in r²SCAN+rVV10 is usually too narrow, so it needn't be nearer the real one than the gap without."], "values": {"host_band_gap_eV": 0.99, "stable_charges": [1, -1], "transition_levels": [{"charges": "+1/-1", "above_valence_band_eV": 0.73, "below_conduction_band_eV": 0.26}]}, "structure": {"cell": {"a": 13.473, "b": 6.014, "c": 6.04, "beta": 116.6}, "sites": [["Cu", "4c", 0.1131, 0, 0.8351], ["In", "4c", 0.1203, 0.4564, 0.3844], ["Te", "2a", 0, 0.759, 0], ["Te", "4c", 0.2492, 0.7257, 0.7884], ["S", "2b", 0, 0.2036, 0.5]], "relaxed_in": "r²SCAN+rVV10", "starting_structure": "a calculated one from the Open Quantum Materials Database"}, "ground_state": {"method": "r²SCAN+rVV10", "program": "our DFT code", "energy_above_hull_meV_per_atom": 20, "magnetic_order": "none"}, "notes_on_the_results": {"notes": ["VASP then ran HSE06 on two of the defect's structures and on the perfect cell, with the atoms held. Those are the states that were stable in r²SCAN or might become so, and the hybrid hasn't tested any other charge. The valence-band top is the perfect cell's highest level, moved by r²SCAN's step from its k-point to the true top, and the gap of 1.0 eV is HSE06's by our DFT code. These values leave out spin–orbit coupling, which narrows the ground state's gap by 0.12 eV.", "As the Fermi level rises through the gap, the defect's charge goes from +1 to −1. (+1/−1) lies 0.73 eV above the valence-band top and 0.26 eV below the conduction-band bottom. It takes more than one electron at once (negative U), and there the charge 0 lies 0.25 eV higher by a hydrogen-like estimate.", "Counting from the valence-band top, the study from r²SCAN+rVV10's energies, in the same gap, has (+1/−1) at 0.63 eV.", "At a charge of +1, it has 1 S at 1.40 Å, and one Cu atom has moved 0.8 Å away from it. At a charge of −1, it has 2 In at 1.93 Å."]}, "run_times": {"this_property": ["Our DFT code, r²SCAN single point, 2 runs (8 atoms): 14 s (50 k-points) and 20 s (200 k-points) on 4 vCPUs.", "Our DFT code, r²SCAN single point with band energies, 3 runs (8 atoms): from 10 s (5×5×5 k-mesh, bands at 4 k-points) to 40 s (96 k-points, bands at 194 k-points) on 4 vCPUs, summing to 67 s.", "Our DFT code, HSE06 single point with band energies (8 atoms, 75 k-points, bands at 1 k-point): 2.0 min on 16 vCPUs (Intel Xeon).", "Our DFT code, HSE06 single point (8 atoms, 75 k-points): 62 s on 16 vCPUs (AMD EPYC).", "Our DFT code, r²SCAN DFPT permittivity and Born charges with their ground state (8 atoms, 48 k-points): 6.6 min on 4 vCPUs (AMD EPYC 9R45).", "Our DFT code, r²SCAN DFPT Γ-point phonons with their ground state (8 atoms, 48 k-points): 29 min on 4 vCPUs (AMD EPYC 9R45).", "pydefect, finite-size charge corrections, 14 runs: 2 to 3 s each on 4 vCPUs (AMD EPYC), summing to 32 s.", "Its runs, timed or not, include those on the perfect crystal, and the semilocal search for the defect's structures."]}}